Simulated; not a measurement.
{"formula": "SrMoO4", "space_group": "I4_1/a", "property": "the optical frequencies, with the atoms that move in each", "method": {"name": "lattice dynamics at Γ, starting from the crystal as relaxed in revPBE", "program": "our DFT code", "run_in": "revPBE", "as_run": ["Our DFT code calculated the vibrations at Γ by perturbation theory in revPBE, for the relaxed crystal."], "in_general": "The harmonic frequencies at the zone centre of the primitive cell are calculated in the ground state's own method and magnetic order, for a metal or an insulator. They leave out the longitudinal shift, anharmonicity and the rest of the zone, so they can't show that a crystal is stable. Against 15 or more crystals' measurements, r²SCAN's and HSE06's highest frequency was typically 2 or 3% off, more if soft. Our DFT code gives the force constants, or VASP the forces on displaced atoms, from which our own scripts take them. The scripts impose the crystal's symmetry and the acoustic sum rule, and find the modes."}, "notes": ["Our DFT code calculated the vibrations at Γ by perturbation theory in revPBE, for the relaxed crystal."], "structure": {"origin_choice": 2, "cell": {"a": 5.525, "c": 12.405}, "sites": [["Sr", "4a", 0, 0.25, 0.125], ["Mo", "4b", 0, 0.25, 0.625], ["O", "16f", 0.1289, 0.0122, 0.7042]], "relaxed_in": "revPBE", "starting_structure": "a measured one from the Crystallography Open Database"}, "values": {"lowest_optical_vibration_at_Γ_in_cm⁻¹": 96, "highest_vibration_at_Γ_without_the_longitudinal_shift_in_cm⁻¹": 864}, "notes_on_the_results": {"notes": ["Optical vibrations at Γ in cm⁻¹, each with the element that has the largest share of its kinetic energy: 96 (63% Mo), 99 (×2, 83% Sr), 116 (×2, 48% Mo), 116 (×2, 58% Sr), 117 (64% Sr), 128 (85% Sr), 134 (×2, 88% O), 165 (100% O), 200 (×2, 91% O), 228 (100% O), 266 (84% O), 302 (×2, 82% O), 305 (100% O), 306 (99% O), 352 (94% O), 359 (×2, 90% O), 367 (100% O), 373 (98% O), 765 (81% O), 768 (×2, 78% O), 778 (×2, 77% O), 817 (78% O), 862 (100% O), 864 (100% O). In a polar crystal these are the transverse frequencies.", "Each element's frequency in cm⁻¹, if one of its atoms moved in every primitive cell, all in step, with the other atoms held, as a root mean square over sites and directions: Sr 106, Mo 389 and O 481. The root mean square of all the frequencies at Γ, with the three acoustic ones as zero, is 426 cm⁻¹."]}, "run_times": {"this_calculation": ["Our DFT code, revPBE DFPT Γ-point phonons with their ground state (12 atoms, 4×4×4 k-mesh): 30 s on 16 vCPUs (Intel Xeon)."]}}